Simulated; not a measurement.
{"formula": "Mg6PdAg2", "space_group": "P-3m1", "property": "plasma frequency and Fermi velocity", "method": {"name": "r²SCAN", "program": "The DFT code and BoltzTraP2 26.3.1", "known_error": "In our tests on 28 metals, its plasma frequencies missed the measured ones by 13% in the median and were mostly too high, most of all in the magnets Fe and FeSn, at 1.7 and 2.6 times the measured."}, "notes": ["BoltzTraP2 interpolated the bands from 2887 irreducible k-points. The sums over the Fermi surface are at 300 K, without spin–orbit coupling. The plasma frequency is Drude's, unscreened. All electrons are taken to have one mean free path λ, which isn't calculated. Correlations that make electrons heavier are left out."], "values": {"plasma_frequency_eV": 7.25, "rms_fermi_velocity_1e5_m_per_s": 11.4, "resistivity_times_mean_free_path_1e-16_ohm_m2": 10.9, "lowest_plasma_frequency_eV": 6.88, "highest_plasma_frequency_eV": 7.42, "resistivity_times_mean_free_path_along_best_axis_1e-16_ohm_m2": 10.5, "resistivity_times_mean_free_path_along_worst_axis_1e-16_ohm_m2": 11.8}, "structure": {"cell": {"a": 4.712, "c": 8.735}, "sites": [["Mg", "2c", 0, 0, 0.3041], ["Mg", "2d", "1/3", "2/3", 0.0903], ["Mg", "2d", "1/3", "2/3", 0.4426], ["Pd", "1a", 0, 0, 0], ["Ag", "2d", "1/3", "2/3", 0.7657]], "relaxed_in": "r²SCAN", "starting_structure": "a calculated one from the Alexandria database"}, "ground_state": {"method": "r²SCAN", "program": "dft", "energy_above_hull_meV_per_atom": 38, "magnetic_order": "none"}, "notes_on_the_results": {"notes": ["The plasma frequency is 7.42 eV in the ab plane and 6.88 along c, with a root mean square of 7.25. On their own k-mesh, these sums have 0.29 states per eV and atom at the Fermi level.", "The resistivity times λ is 10.5 × 10⁻¹⁶ Ω m² in the ab plane and 11.8 along c, with a harmonic mean of 10.9."]}, "run_times": {"this_property": ["r²SCAN single point with band energies (9 atoms, 375 k-points, bands at 69 k-points): 20 s on 4 vCPUs (AMD EPYC).", "r²SCAN single point with band energies, 9 runs (9 atoms, 375 k-points): from 9 s (bands at 161 k-points) to 27 s (bands at 1,444 k-points) on 16 vCPUs (AMD EPYC), summing to 2.5 min.", "BoltzTraP2, band interpolation and Boltzmann transport, 5 runs (9 atoms, 6 bands): from 10 s (429 irreducible k-points) to 53 s (2,887 irreducible k-points) on 4 vCPUs (AMD EPYC), summing to 1.7 min.", "Together these used 48 vCPU-minutes."]}}